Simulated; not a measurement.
{"formula": "Ag2CrF5", "space_group": "Immm", "property": "relaxed structure and formation energy", "method": {"name": "r²SCAN+U (U = 1 eV on Cr)", "program": "dft", "known_error": "On oxides and halides with a U in our tests, it missed measured formation enthalpies by 0.03 eV per atom and volumes by 1% on average. Its competing phases and elements may have used any of our builds. Put on one zero, their energies agreed within 0.13 meV per atom in nine of ten, but about one magnetic run in fifty ended in another state."}, "notes": ["A learned potential took the relaxation's first steps, and DFT finished it. No distortion of lower symmetry was looked for, except any that an order of spins or orbitals brings, so the crystal may be unstable against one.", "The hull is built from a list of measured and predicted phases of these elements, in the same method. Most of those were relaxed by a learned potential and then loosely by DFT, which in a few left the potential's cell as it was.", "The energies of the metals with a U, and of O₂, F₂ and Cl₂, each have a shift that is fitted to measured formation enthalpies.", "In our tests on fluorides of Cr and Co, the method favoured the metal's higher valence by about 0.2 eV per metal atom, which bears on the energy above the hull.", "A label such as F1 counts that element's sites, in the structure's order.", "The formation energy is relative to fcc Ag, Cr's fitted energy and F₂'s fitted energy.", "Its gap is called direct or indirect in the zone of the magnetic cell, which is twice as large as the crystal's primitive cell and folds its bands.", "In our tests on five chlorides and bromides, the gap in r²SCAN with a U was up to 1.5 eV too narrow. We have tested no fluoride, whose gap may be several eV too narrow.", "r²SCAN+U can choose the wrong magnetic order, or give one to a crystal that really has none."], "structure": {"cell": {"a": 3.854, "b": 5.616, "c": 10.031}, "sites": [["Ag", "4i", 0, 0, 0.3532], ["Cr", "2a", 0, 0, 0], ["F", "2b", 0, 0.5, 0.5], ["F", "8l", 0, 0.2393, 0.1342]], "relaxed_in": "r²SCAN+U (U = 1 eV on Cr)", "before_relaxation": {"source": "a calculated one from the Alexandria database", "space_group": "C2/c", "cell": {"a": 11.14, "b": 5.754, "c": 7.798, "beta": 110.56}, "sites": [["Ag", "8f", 0.148, 0.4849, 0.3223], ["Cr", "4a", 0, 0, 0], ["F", "4e", 0, 0.0469, 0.25], ["F", "8f", 0.1259, 0.2468, 0.0474], ["F", "8f", 0.1374, 0.2269, 0.583]]}}, "values": {"formation_energy_eV_per_atom": -2.145, "energy_above_hull_meV_per_atom": 0, "band_gap_eV": 1.9, "gap_is_direct": true, "least_direct_gap_eV": 1.9, "density_g_per_cm3": 5.55, "volume_Å3_per_atom": 13.57, "magnetic_order": "antiferromagnetic", "kind_of_order_is_decided_in_this_method": true, "net_moment_μB_per_formula_unit": 0.0, "dimensions_of_bonding": 3, "is_polar": false, "nearest_neighbours_Å": {"Cr–F": 1.9, "Ag–F": 2.42}, "neighbours": {"Ag": "6 F (4 at 2.42 and 2 at 2.58 Å) and 1 Ag at 2.94 Å", "Cr": "6 F (4 at 1.90 and 2 at 1.93 Å) [CrF₆ octahedron]", "F1": "2 Cr at 1.93 Å (180° apart)", "F2": "1 Cr at 1.90 Å and 3 Ag (2 at 2.42 and 1 at 2.58 Å)"}, "shortest_distances_of_other_pairs_Å": {"Ag–Cr": 3.54, "Cr–Cr": 3.85}, "lowest_mixture_of_other_formulas": [{"formula": "Ag3CrF6", "space_group": "R-3c", "share_of_atoms": 0.833, "formation_energy_eV_per_atom": -1.924, "structure_is_from": "Alexandria"}, {"formula": "CrF3", "space_group": "R-3c", "share_of_atoms": 0.167, "formation_energy_eV_per_atom": -3.044, "structure_is_from": "the Materials Project"}], "energy_above_that_mixture_meV_per_atom": -35}, "notes_on_the_results": {"notes": ["The crystal's relaxation began in space group C2/c with 16 atoms in the primitive cell, and ended within 0.03 Å of the higher symmetry of space group Immm.", "Through its 6 F, Ag shares edges with 6 Ag and 1 Cr, and corners with 4 Cr. Through its 6 F, Cr shares edges with 2 Ag, and corners with 8 Ag and 2 Cr (Cr–F–Cr 180°).", "Another structure of this formula, one from Alexandria in space group C2/c, lies 1 meV per atom above the crystal, which counts as a tie, and has nearly the same volume.", "Occupations of the d shells' natural orbitals, out of 1 for each spin, with U = 1 eV on Cr: Cr, majority 0.97 × 3, 0.26, 0.22 and minority 0.21, 0.18, 0.09 × 3."]}, "run_times": {"relaxation_and_ground_state": ["The learned potential PET-OMat, first guess at the structure, which DFT may not use (16 atoms): 9 s on 4 vCPUs (Intel Xeon).", "r²SCAN+U single point, 8 runs: from 9 s (16 atoms, 30 k-points, light settings) to 27 s (32 atoms, 16 k-points, spin-polarised, light settings) on 4 vCPUs (AMD EPYC), summing to 2.0 min.", "r²SCAN+U single point, 4 runs (32 atoms, 18 k-points, spin-polarised, light settings): 9 to 11 s each on 16 vCPUs (AMD EPYC), summing to 41 s.", "r²SCAN+U relaxation, 4 runs (16 atoms, spin-polarised): from 10 s (48 k-points, 2 steps) to 60 s (200 k-points, 7 steps) on 16 vCPUs (AMD EPYC), summing to 2.0 min.", "r²SCAN+U single point with band energies, 2 runs (16 atoms, 200 k-points, spin-polarised): 28 s (bands at 23 k-points) and 36 s (bands at 154 k-points) on 16 vCPUs (AMD EPYC).", "Together these used 69 vCPU-minutes."]}}